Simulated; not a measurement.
{"formula": "CsIn5S8", "space_group": "C2/m", "property": "dielectric response", "method": {"name": "r²SCAN perturbation theory, at 0 K", "program": "dft", "known_error": "In our tests against measurements, in r²SCAN, electronic permittivities of main-group and closed-shell compounds were typically 4% too high (65 crystals), and static ones from 20 to 40 were 16% off (20, mostly measured at room temperature)."}, "notes": ["The indices and the reflectance, at normal incidence, hold well below the gap and above the vibrations, and the polarisability is by Clausius and Mossotti's relation. A single permittivity is a mean over directions, and the single index and the reflectance follow from the mean electronic permittivity. The principal indices are listed lowest first, and the birefringence is their spread.", "Tensors have x along a and y in the plane of a and b, and a Born tensor is that of the atom at its site's listed position, with a row for each direction of the field. An element's sites are numbered in the structure's order.", "The listed frequencies are harmonic, at Γ and transverse, with each degenerate set given once. Stability away from Γ wasn't calculated.", "The remaining notes are on the crystal's structure and ground state.", "The gap in r²SCAN is typically 20 to 30% too narrow, by our tests."], "structure": {"cell": {"a": 19.189, "b": 3.889, "c": 9.392, "beta": 102.54}, "sites": [["Cs", "2a", 0, 0, 0], ["In", "2d", 0, 0.5, 0.5], ["In", "4i", 0.151, 0, 0.4343], ["In", "4i", 0.2097, 0, 0.84], ["S", "4i", 0.0819, 0, 0.6376], ["S", "4i", 0.2642, 0, 0.3472], ["S", "4i", 0.3331, 0, 0.0174], ["S", "4i", 0.4215, 0, 0.6942]], "relaxed_in": "r²SCAN", "starting_structure": "a calculated one from the Materials Project"}, "values": {"static_permittivity": 22.8, "electronic_permittivity": 6.3, "ionic_permittivity": 16.5, "refractive_index": 2.51, "principal_refractive_indices": [2.469, 2.501, 2.558], "birefringence": 0.089, "reflectance_below_the_gap": 0.185, "electronic_polarisability_Å3_per_formula_unit": 52.1, "static_permittivity_tensor": [[16.7, 0, 0.2], [0, 35.0, 0], [0.2, 0, 16.8]], "electronic_permittivity_tensor": [[6.25, 0, 0.04], [0, 6.54, 0], [0.04, 0, 6.1]], "born_charges_e": [{"site": "Cs", "mean": 1.53, "tensor": [[1.65, 0, 0.06], [0, 1.17, 0], [0.04, 0, 1.76]]}, {"site": "In1", "mean": 3.56, "tensor": [[4.54, 0, 0.29], [0, 4.02, 0], [0.13, 0, 2.11]]}, {"site": "In2", "mean": 3.14, "tensor": [[3.42, 0, 0], [0, 3.73, 0], [-0.2, 0, 2.26]]}, {"site": "In3", "mean": 3.68, "tensor": [[2.59, 0, 0.3], [0, 4.06, 0], [0.55, 0, 4.4]]}, {"site": "S1", "mean": -2.4, "tensor": [[-2.96, 0, -0.84], [0, -2.29, 0], [-0.61, 0, -1.94]]}, {"site": "S2", "mean": -2.6, "tensor": [[-2.29, 0, 0.53], [0, -2.98, 0], [0.48, 0, -2.53]]}, {"site": "S3", "mean": -2.19, "tensor": [[-1.63, 0, -0.11], [0, -2.45, 0], [-0.3, 0, -2.48]]}, {"site": "S4", "mean": -2.18, "tensor": [[-2.23, 0, -0.06], [0, -2.66, 0], [0, 0, -1.65]]}], "infrared_active_frequencies_cm-1": [29, 32, 50, 53, 67, 74, 83, 105, 107, 131, 155, 199, 207, 218, 224, 254, 265, 273, 284, 294, 335], "permittivity_that_each_adds": [3.82, 1.73, 0.03, 0.1, 0.11, 1.46, 0.08, 2.48, 0.22, 2.0, 0.17, 1.21, 1.46, 0.33, 0.91, 0.05, 0.17, 0.03, 0.04, 0.06, 0.09], "other_optical_frequencies_cm-1": [40, 46, 73, 76, 133, 139, 174, 184, 196, 199, 232, 233, 253, 262, 289, 294, 307, 341], "highest_polar_longitudinal_frequency_cm-1": 349}, "ground_state": {"method": "r²SCAN", "program": "dft", "energy_above_hull_meV_per_atom": 1, "magnetic_order": "none"}, "notes_on_the_results": {"notes": ["Of the 16.5 that the ions add to the mean permittivity, 3.82 comes from the vibration at 29 cm⁻¹ (kinetic energy 74% In and 22% S), 2.48 from that at 105 cm⁻¹ (76% S and 24% In) and 2.00 from that at 131 cm⁻¹ (58% S and 41% In). The polar vibrations' mean frequency, weighted by what each adds and taken over inverse squares, is 48 cm⁻¹.", "The lowest optical vibration's kinetic energy is 74% In and 22% S, and the highest one's 90% S.", "The structure's symmetry forbids piezoelectricity."]}, "run_times": {"this_property": ["r²SCAN DFPT Γ-point phonons, permittivity and Born charges with their ground state (14 atoms, 60 k-points, further k-points of its own for the field's response): 1.9 min on 16 vCPUs (AMD EPYC).", "r²SCAN DFPT Γ-point phonons with their ground state (14 atoms, 192 k-points): 3.1 min on 16 vCPUs (Intel Xeon Platinum 8175M).", "Together these used 79 vCPU-minutes."]}}